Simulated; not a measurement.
{"formula": "SrCuAu4Zn2", "space_group": "R-3m", "property": "relaxed structure and formation energy", "method": {"name": "r²SCAN", "program": "dft", "known_error": "On alloys and other crystals with few anions or none in our tests, it missed measured formation enthalpies by 0.05 eV per atom and volumes by 1.5% on average. Its competing phases and elements may have used any of our builds. Put on one zero, their energies agreed within 0.13 meV per atom in nine of ten, but about one magnetic run in fifty ended in another state."}, "notes": ["A learned potential took the relaxation's first steps, and DFT finished it. No distortion of lower symmetry was looked for, except any that an order of spins or orbitals brings, so the crystal may be unstable against one.", "The values with spin–orbit coupling rest on a further run, with no atom moved. All the others leave it out.", "The hull is built from a list of measured and predicted phases of these elements, in the same method. Most of those were relaxed by a learned potential and then loosely by DFT, which in a few left the potential's cell as it was.", "In our tests the cohesive energies of 22 transition metals missed by 0.4 eV per atom on average, and a compound carries its elements' errors in proportion.", "The states at the Fermi level are averaged over about 0.1 eV.", "A label such as Au1 counts that element's sites, in the structure's order.", "The formation energy is relative to fcc Sr (ferromagnetic in r²SCAN, unlike the real metal; the moments lower that metal by about 8 meV per Sr atom), fcc Cu, fcc Au and hcp Zn.", "Our list of phases has no other structure of this formula, so none was compared."], "structure": {"cell": {"a": 4.392, "c": 27.576}, "sites": [["Sr", "3a", 0, 0, 0], ["Cu", "3b", 0, 0, 0.5], ["Au", "6c", 0, 0, 0.1347], ["Au", "6c", 0, 0, 0.4061], ["Zn", "6c", 0, 0, 0.2355]], "relaxed_in": "r²SCAN", "before_relaxation": {"source": "a calculated one from the Alexandria database", "space_group": "R-3m", "cell": {"a": 4.43, "c": 28.166}, "sites": [["Sr", "3a", 0, 0, 0], ["Cu", "3b", 0, 0, 0.5], ["Au", "6c", 0, 0, 0.1358], ["Au", "6c", 0, 0, 0.405], ["Zn", "6c", 0, 0, 0.2365]]}}, "values": {"formation_energy_eV_per_atom": -0.351, "energy_above_hull_meV_per_atom": 95, "cohesive_energy_eV_per_atom": 3.14, "band_gap_eV": 0.0, "states_at_fermi_level_per_eV_per_atom": 0.32, "unenhanced_sommerfeld_coefficient_mJ_per_K2_per_mol_of_atoms": 0.76, "density_g_per_cm3": 11.57, "volume_Å3_per_atom": 19.2, "magnetic_order": "none", "formation_energy_with_spin_orbit_eV_per_atom": -0.36, "band_gap_with_spin_orbit_eV": 0.0, "states_at_fermi_level_with_spin_orbit_per_eV_per_atom": 0.34, "dimensions_of_bonding": 3, "is_polar": false, "nearest_neighbours_Å": {"Cu–Au": 2.59, "Au–Zn": 2.63, "Sr–Au": 3.23}, "neighbours": {"Sr": "6 Au at 3.23 Å and 6 Zn at 3.70 Å", "Cu": "8 Au (2 at 2.59 and 6 at 2.69 Å) [cube]", "Au1": "3 Cu at 2.69 Å, 4 Zn (3 at 2.73 and 1 at 2.78 Å) and 6 Au (3 at 3.06 and 3 at 3.09 Å)", "Au2": "1 Cu at 2.59 Å, 3 Zn at 2.63 Å, 3 Au at 3.06 Å and 3 Sr at 3.23 Å", "Zn": "7 Au (3 at 2.63, 3 at 2.73 and 1 at 2.78 Å), 3 Cu at 3.17 Å and 3 Sr at 3.70 Å"}, "lowest_mixture_of_other_formulas": [{"formula": "Sr2Au6Zn3", "space_group": "R-3c", "share_of_atoms": 0.688, "formation_energy_eV_per_atom": -0.593, "structure_is_from": "the Materials Project"}, {"formula": "CuAu2Zn", "space_group": "Fm-3m", "share_of_atoms": 0.188, "formation_energy_eV_per_atom": -0.153, "structure_is_from": "the Materials Project"}, {"formula": "Cu3Au", "space_group": "Pm-3m", "share_of_atoms": 0.062, "formation_energy_eV_per_atom": -0.041, "structure_is_from": "the Materials Project"}, {"formula": "Cu2AuZn", "space_group": "P4/mmm", "share_of_atoms": 0.062, "formation_energy_eV_per_atom": -0.124, "structure_is_from": "Alexandria"}], "energy_above_that_mixture_meV_per_atom": 95}, "notes_on_the_results": {"notes": ["No lower state came from starting with parallel spins."]}, "run_times": {"relaxation_and_ground_state": ["The learned potential PET-MAD, first guess at the structure, which DFT may not use (8 atoms): 11 s on 4 vCPUs (AMD EPYC).", "r²SCAN single point, 5 runs (8 atoms): from 13 s (64 k-points, spin-polarised) to 33 s (722 k-points) on 4 vCPUs (Intel Xeon), summing to 1.8 min.", "r²SCAN relaxation (8 atoms, 338 k-points, 6 steps): 11 s on 16 vCPUs (Intel Xeon).", "r²SCAN single point with band energies (8 atoms, 392 k-points, bands at 156 k-points): 16 s on 16 vCPUs (Intel Xeon).", "r²SCAN single point with density of states (8 atoms, 196 k-points, 1,568-point k-mesh for the density of states): 16 s on 16 vCPUs (Intel Xeon).", "r²SCAN+SOC single point with density of states (8 atoms, 196 k-points, 1,568-point k-mesh for the density of states): 33 s on 16 vCPUs (Intel Xeon).", "Together these used 28 vCPU-minutes."]}}